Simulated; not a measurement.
{"series": "Al(CH3CH(CH2)CH3)3* + TiCl4* → Al(CH3CH(CH2)CH3)3Cl* + TiCl3* (CH3CH(CH2)CH3 is isobutyl, C4H9), on the clean faces of conductors", "what_changes": "the face", "about": "These values are gathered from the members' own records, and the series may have further members that aren't given here. A pair of members is compared in the methods that have both. The methods disagree on it if two put it in opposite orders, each by more than any stated margin, and it's otherwise too close to tell if one is within that margin. Signs are counted likewise. A percentage is null where the mean size is within the margin. Agreement between methods doesn't show that they're right.", "quantities": [{"quantity": "the reaction's energy, in eV", "methods_and_checks": ["Plane-wave PAW DFT. rev-vdW-DF2 made the structures and vibrations, from starts that learned potentials proposed, and r²SCAN+rVV10, optB88-vdW and RPBE are single points on those structures. optB88-vdW is close kin to rev-vdW-DF2, so their agreement shows little, and RPBE has no dispersion, so it binds large fragments too weakly. A star marks what is adsorbed. Each fragment is alone in its cell on a clean face, where a film that grows is crowded and rough. Energies are electronic, with no zero-point energy unless they say so. Against 9 binding energies of H, O and small molecules on Ru, Rh and Ir, derived from measurements, the mean absolute error was 0.33 eV (29% of the mean size) in rev-vdW-DF2, 0.49 (43%) in r²SCAN+rVV10, 0.33 (29%) in optB88-vdW and 0.29 (25%) in RPBE. In rev-vdW-DF2, all of them were too strong. RPBE's error is mostly that of NH₃ and two alkanes, which it binds too weakly or not at all. In rev-vdW-DF2, 7 differences between them of over 0.2 eV (0.61 on average) were 25% off, and 100% had the right sign. So rev-vdW-DF2 missed our pass mark (0.2 eV and 25%, with differences under 50% off and 85% right in sign). Trends between faces are barely tested. No measured case had a halogen, a precursor or a large ligand, or was on Mo or a compound. In all 26 whole reactions that were checked against tabulated enthalpies (of metal halides, carbonyls and RuO₄), all four methods put the way from the gaseous precursor to the film too far uphill, by a mean 1.6 to 1.9 eV a molecule (47% to 57% of the mean size). Their spread doesn't show this error, and how it's shared among the steps is unknown."], "members": [{"member": "Al₃Ti(110)", "note": "TiCl3* has a moment in r²SCAN+rVV10 that differs from rev-vdW-DF2's by over 2 μB, so that energy may include the slab's own magnetism.", "rev-vdW-DF2": 0.32, "r²SCAN+rVV10": 0.27, "optB88-vdW": 0.2, "RPBE": -0.07}, {"member": "γ-TiAl(110)", "note": "TiCl3* has a moment, but r²SCAN+rVV10 would make the whole slab a magnet. So that method ran without spin, and its energy includes rev-vdW-DF2's change with spin, of -0.01 eV. TiCl3* has a moment in RPBE that differs from rev-vdW-DF2's by over 2 μB, so that energy may include the slab's own magnetism.", "rev-vdW-DF2": 0.27, "r²SCAN+rVV10": 0.47, "optB88-vdW": 0.11, "RPBE": -0.04}]}, {"quantity": "the barrier, as the rise from the reactants to the highest of them, the top and the products, in eV"}]}